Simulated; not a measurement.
{"formula": "Cu2HgGeTe3S", "space_group": "Cm", "property": "relaxed structure and formation energy", "method": {"name": "r²SCAN+rVV10", "program": "dft", "known_error": "On compounds with a large volume per atom in our tests, it missed measured formation enthalpies by 0.06 eV per atom and volumes by 1.7% on average. Its competing phases and elements may have used any of our builds. Put on one zero, their energies agreed within 0.13 meV per atom in nine of ten, but about one magnetic run in fifty ended in another state."}, "notes": ["A learned potential took the relaxation's first steps, and DFT finished it. No distortion of lower symmetry was looked for, except any that an order of spins or orbitals brings, so the crystal may be unstable against one.", "The values with spin–orbit coupling rest on a further run, with no atom moved. All the others leave it out.", "The hull is built from a list of measured and predicted phases of these elements, in the same method. Most of those were relaxed by a learned potential and then loosely by DFT, which in a few left the potential's cell as it was.", "In our tests the cohesive energies of 22 transition metals missed by 0.4 eV per atom on average, and a compound carries its elements' errors in proportion.", "A label such as Te1 counts that element's sites, in the structure's order.", "The formation energy is relative to fcc Cu, solid Hg, diamond Ge, trigonal Te and orthorhombic S₈.", "Our list of phases has no other structure of this formula, so none was compared.", "r²SCAN+rVV10 puts Cu's and Ag's filled d levels too high, so such a compound's gap is typically 0.6 to 1.1 eV too narrow, and can close."], "caution": "Some of these results are doubtful; see the notes after them.", "structure": {"cell": {"a": 8.453, "b": 8.495, "c": 7.092, "beta": 125.67}, "sites": [["Cu", "4b", 0, 0.2237, 0], ["Hg", "2a", 0.4859, 0, 0.4676], ["Ge", "2a", 0.0084, 0, 0.462], ["Te", "2a", 0.6251, 0, 0.1884], ["Te", "4b", 0.1319, 0.2347, 0.7537], ["S", "2a", 0.0987, 0, 0.2137]], "relaxed_in": "r²SCAN+rVV10", "before_relaxation": {"source": "a calculated one from the Open Quantum Materials Database", "space_group": "Cm", "cell": {"a": 8.591, "b": 8.618, "c": 7.194, "beta": 125.59}, "sites": [["Cu", "4b", 0, 0.2247, 0], ["Hg", "2a", 0.4801, 0, 0.4711], ["Ge", "2a", 0.005, 0, 0.4614], ["Te", "2a", 0.6215, 0, 0.1898], ["Te", "4b", 0.1329, 0.2346, 0.756], ["S", "2a", 0.0945, 0, 0.2112]]}}, "values": {"formation_energy_eV_per_atom": -0.167, "energy_above_hull_meV_per_atom": 36, "cohesive_energy_eV_per_atom": 3.12, "band_gap_eV": 0.0, "states_at_fermi_level_per_eV_per_atom": 0.016, "unenhanced_sommerfeld_coefficient_mJ_per_K2_per_mol_of_atoms": 0.04, "density_g_per_cm3": 6.54, "volume_Å3_per_atom": 25.86, "magnetic_order": "none", "formation_energy_with_spin_orbit_eV_per_atom": -0.167, "band_gap_with_spin_orbit_eV": 0.0, "states_at_fermi_level_with_spin_orbit_per_eV_per_atom": 0.017, "dimensions_of_bonding": 3, "is_polar": true, "nearest_neighbours_Å": {"Cu–S": 2.26, "Ge–S": 2.29, "Cu–Te": 2.55, "Hg–S": 2.66}, "neighbours": {"Cu": "1 S at 2.26 Å and 3 Te (1 at 2.55, 1 at 2.56 and 1 at 2.60 Å) [CuSTe₃ tetrahedron, angles 96 to 122°]", "Hg": "1 S at 2.66 Å and 3 Te (2 at 2.79 and 1 at 2.83 Å) [HgSTe₃ tetrahedron]", "Ge": "1 S at 2.29 Å and 3 Te (2 at 2.61 and 1 at 2.63 Å) [GeSTe₃ tetrahedron, angles 99 to 117°]", "Te1": "2 Cu at 2.60 Å, 1 Ge at 2.63 Å and 1 Hg at 2.83 Å", "Te2": "2 Cu at 2.55 and 2.56 Å, 1 Ge at 2.61 Å and 1 Hg at 2.79 Å", "S": "2 Cu at 2.26 Å, 1 Ge at 2.29 Å and 1 Hg at 2.66 Å"}, "shortest_distances_of_other_pairs_Å": {"Cu–Ge": 3.75, "Cu–Cu": 3.8, "Cu–Hg": 3.95}, "lowest_mixture_of_other_formulas": [{"formula": "Cu3GeTe4", "space_group": "I-42m", "share_of_atoms": 0.429, "formation_energy_eV_per_atom": -0.117, "structure_is_by_analogy": true}, {"formula": "HgTe", "space_group": "F-43m", "share_of_atoms": 0.25, "formation_energy_eV_per_atom": -0.161, "structure_is_from": "the Materials Project"}, {"formula": "Cu5Ge2S7", "space_group": "C2", "share_of_atoms": 0.25, "formation_energy_eV_per_atom": -0.43, "structure_is_by_analogy": true}, {"formula": "GeTe", "space_group": "R-3m", "share_of_atoms": 0.071, "formation_energy_eV_per_atom": -0.069, "structure_is_from": "Alexandria"}], "energy_above_that_mixture_meV_per_atom": 36}, "notes_on_the_results": {"notes": ["The states at the Fermi level are averaged over about 0.1 eV. The mesh of k-points doesn't resolve so few, so they and the Sommerfeld coefficient are only rough.", "Through its 3 Te and 1 S, Cu shares corners with 4 Cu (Cu–S/Te–Cu 112 to 129°), 4 Hg and 4 Ge. Through its 3 Te and 1 S, Hg shares corners with 8 Cu and 4 Ge. Through its 3 Te and 1 S, Ge shares corners with 8 Cu and 4 Hg.", "No lower state came from starting with parallel spins.", "It has no gap, as the valence and conduction bands overlap, by at least 0.14 eV.", "With spin–orbit coupling it has no gap, as the valence and conduction bands overlap by at least 0.19 eV. Without it there is none, as they overlap by at least 0.14 eV. The two overlaps come from different k-points, so a change in them needn't all be the coupling's."]}, "run_times": {"relaxation_and_ground_state": ["The learned potential PET-MAD, first guess at the structure, which DFT may not use (8 atoms): 12 s on 4 vCPUs (Intel Xeon).", "r²SCAN+rVV10 single point, 2 runs (8 atoms): 16 s (147 k-points, light settings) and 17 s (48 k-points, spin-polarised) on 4 vCPUs (AMD EPYC).", "r²SCAN+rVV10 single point, 3 runs (8 atoms): from 7 s (147 k-points, spin-polarised, light settings) to 18 s (420 k-points) on 16 vCPUs (AMD EPYC), summing to 36 s.", "r²SCAN+rVV10 relaxation (8 atoms, 180 k-points, 5 steps): 17 s on 16 vCPUs (AMD EPYC).", "r²SCAN+rVV10 single point with band energies, 3 runs (8 atoms, 245 k-points): from 8 s (bands at 10 k-points) to 22 s (bands at 294 k-points) on 16 vCPUs (AMD EPYC), summing to 41 s.", "r²SCAN+rVV10 single point with density of states (8 atoms, 100 k-points, 800-point k-mesh for the density of states): 23 s on 16 vCPUs (AMD EPYC).", "r²SCAN+rVV10+SOC single point with density of states (8 atoms, 100 k-points, 800-point k-mesh for the density of states): 2.5 min on 16 vCPUs (AMD EPYC).", "r²SCAN+rVV10+SOC single point with band energies (8 atoms, 100 k-points, bands at 11 k-points): 25 s on 16 vCPUs (AMD EPYC).", "Together these used 80 vCPU-minutes."]}}